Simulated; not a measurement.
{"formula": "C", "space_group": "Fd-3m", "property": "a dopant's or impurity's charge states, levels and formation energy", "of": {"defect": "La on C's site"}, "series": ["Guests on C's site in C (Fd-3m)", "La on C's site in different crystals"], "results": {"r²SCAN": {"method": {"name": "r²SCAN supercell at one k-point, searched from several starting structures in PBEsol, corrected for its size, and set against HSE06's band edges, with the energies of the states that are stable or nearly so from a larger supercell of 280 atoms", "program": "VASP 6.6.1 for the supercells and the alignment of the band edges, and our DFT code for the host's permittivities, gap in HSE06 and competing phases, with our own scripts for the search, the relaxations and the size correction", "known_error": "As it's run here, 23 levels of single acceptors were 0.20 eV from measured ones on average, or 48% of their mean depth, and mostly too deep. It gave no value for 1 more, which may be the harder ones. The tests of the method as it's run here weren't blind: the calculation, and our rules for which values count, were refined after results on those cases had been seen, though nothing was fitted to them. With earlier builds and no larger supercell, a blind test missed our pass mark on 15 acceptors, whose depths were 0.20 eV from measured ones on average (75% of the mean depth), and mostly too large. Formation energies were checked only for 8 interstitial 3d metals in Si, and were 0.43 eV (16%) from measured ones on average, and mostly too low.", "formation_energies": "They are VASP's, all raised by 0.04 eV, which is our DFT code's difference from it on single points at a charge of 0, each with its own elements. That is because VASP's PAW files here are lighter."}, "values": {"host_band_gap_in_HSE06_eV": 5.3, "stable_charges": [2, 1, 0, -1], "transition_levels": [{"charges": "+2/+1", "above_valence_band_eV": 0.19, "below_conduction_band_eV": 5.11}, {"charges": "+1/0", "above_valence_band_eV": 2.25, "below_conduction_band_eV": 3.04}, {"charges": "0/-1", "above_valence_band_eV": 2.91, "below_conduction_band_eV": 2.39}], "formation_energy_with_fermi_level_at_valence_band_top_eV": {"+3": 20.25, "+2": 19.63, "+1": 19.82, "0": 22.07, "-1": 24.99}, "formation_energy_with_fermi_level_in_mid_gap_eV": 22.07, "growth_for_these_energies": {"favours_the_defect": "most", "chemical_potentials_from_elements_at_0_K_eV": {"La": -1.26, "C": 0.12}, "in_equilibrium_with": ["solid LaC₂ (structure from our own calculations)"]}, "unpaired_electrons": {"+2": 1, "+1": 0, "0": 1, "-1": 0}, "capture_of_a_carrier": {"charge_before": -1, "captures": "hole", "zero_phonon_line_eV": 2.91, "relaxation_energy_eV": 0.4, "mean_phonon_energy_meV": 62, "huang_rhys_factor": 6.5, "classical_barrier_to_nonradiative_capture_eV": 3.89, "emission_peak_if_radiative_eV": 2.51, "emission_width_at_300_K_eV": 0.41}}, "bader_charges": {"method": "Bader's partition of r²SCAN's density in our DFT code, on VASP's structures and spins, in units of e. They are usually much smaller than formal charges.", "by_the_cell's_charge": {"+2": {"guest": 1.59, "atom_that_it_replaces": 0.0, "nearest_neighbours": [{"element": "C", "count": 4, "mean_charge": -0.28, "in_the_perfect_crystal": 0.0}]}, "+1": {"guest": 1.55, "atom_that_it_replaces": 0.0, "nearest_neighbours": [{"element": "C", "count": 4, "mean_charge": -0.3, "in_the_perfect_crystal": 0.0}]}, "0": {"guest": 1.5, "atom_that_it_replaces": 0.0, "nearest_neighbours": [{"element": "C", "count": 4, "mean_charge": -0.31, "in_the_perfect_crystal": 0.0}]}, "−1": {"guest": 1.47, "atom_that_it_replaces": 0.0, "nearest_neighbours": [{"element": "C", "count": 4, "mean_charge": -0.33, "in_the_perfect_crystal": 0.0}]}}}, "second_code": {"method": "Our DFT code repeated the stable states in r²SCAN as single points on VASP's structures and spins, with its own PAW files and its own energies of the elements. It then searched each for a lower electronic state, with the spin free and the atoms held. The structures, the band edges, any change in a larger supercell and any hydrogen-like estimate are taken from the first calculation, so those aren't checked.", "levels_above_valence_band": {"(+2/+1)": {"VASP_eV": 0.19, "dft_eV": 0.2, "difference_as_percent_of_the_gap": 0.2}, "(+1/0)": {"VASP_eV": 2.25, "dft_eV": 2.29, "difference_as_percent_of_the_gap": 0.6}, "(0/−1)": {"VASP_eV": 2.91, "dft_eV": 2.93, "difference_as_percent_of_the_gap": 0.3}}, "formation_energy_from_the_elements_in_mid_gap": {"VASP_eV": 20.66, "dft_eV": 20.7, "difference_as_percent": 0.2}, "search_by_charge": {"+2": "It found no state more than 0.05 eV lower.", "+1": "It found no state more than 0.05 eV lower.", "0": "It found no state more than 0.05 eV lower.", "−1": "It found no state more than 0.05 eV lower."}}, "g0w0": {"method": "Our DFT code ran G₀W₀ from r²SCAN, without spin–orbit coupling, on the host's own cell, with a k-mesh of 6×6×6, and on the defect's closed shells, with the supercell's 128 sites and one k-point. A closed shell's quasiparticle gives the level with the atoms held, and our own code corrects that for the cell's size, taking its charge as a point. VASP's energy of the relaxation that follows is added where an electron leaves, and subtracted where one arrives. A level that takes several electrons at once is the mean of its steps. These levels weren't converged in the cell's size or checked against measurements, and a d or f level can depend strongly on the functional from which G₀W₀ starts.", "host's_gap_eV": 5.78, "levels": {"(+2/+1)": {"r²SCAN's_level_as_percent_of_HSE06's_gap": 4, "G₀W₀'s_level_above_its_valence_band_eV": 0.38, "as_percent_of_its_gap": 7, "steps": [{"from_charge": 1, "to_charge": 2, "G₀W₀'s_level_with_the_atoms_held_eV": 0.15, "r²SCAN's_relaxation_energy_eV": 0.32, "change_in_a_larger_supercell_eV": -0.1}]}, "(+1/0)": {"r²SCAN's_level_as_percent_of_HSE06's_gap": 43, "G₀W₀'s_level_above_its_valence_band_eV": 2.48, "as_percent_of_its_gap": 43, "steps": [{"from_charge": 1, "to_charge": 0, "G₀W₀'s_level_with_the_atoms_held_eV": 3.11, "r²SCAN's_relaxation_energy_eV": 0.37, "change_in_a_larger_supercell_eV": -0.25}]}, "(0/−1)": {"r²SCAN's_level_as_percent_of_HSE06's_gap": 55, "G₀W₀'s_level_above_its_valence_band_eV": 3.22, "as_percent_of_its_gap": 56, "steps": [{"from_charge": -1, "to_charge": 0, "G₀W₀'s_level_with_the_atoms_held_eV": 3.23, "r²SCAN's_relaxation_energy_eV": 0.41, "change_in_a_larger_supercell_eV": -0.41}]}}}}, "HSE06": {"method": {"name": "HSE06 supercell at one k-point, with the atoms relaxed from where r²SCAN left them after a search in PBEsol, and corrected for its size, with r²SCAN's changes of energy in a larger supercell of 280 atoms", "program": "Our DFT code, after the semilocal runs in VASP 6.6.1, with our own scripts for the search, the relaxations and the size correction", "known_error": "As it's run here, 22 levels of single acceptors were 0.12 eV from measured ones on average, or 29% of their mean depth. It gave no value for 2 more, which may be the harder ones. The tests of the method as it's run here weren't blind: the calculation, and our rules for which values count, were refined after results on those cases had been seen, though nothing was fitted to them."}, "values": {"host_band_gap_eV": 5.3, "stable_charges": [2, 1, 0, -1], "transition_levels": [{"charges": "+2/+1", "above_valence_band_eV": 0.03, "below_conduction_band_eV": 5.26}, {"charges": "+1/0", "above_valence_band_eV": 2.14, "below_conduction_band_eV": 3.16}, {"charges": "0/-1", "above_valence_band_eV": 2.75, "below_conduction_band_eV": 2.54}], "capture_of_a_carrier": {"charge_before": -1, "captures": "hole", "zero_phonon_line_eV": 2.75, "relaxation_energy_eV": 0.38, "mean_phonon_energy_meV": 62, "huang_rhys_factor": 6.2, "classical_barrier_to_nonradiative_capture_eV": 3.71, "emission_peak_if_radiative_eV": 2.37, "emission_width_at_300_K_eV": 0.39}}}, "DD-RSH-CAM": {"method": {"name": "DD-RSH-CAM supercell at one k-point, with the atoms relaxed from where r²SCAN left them after a search in PBEsol, and corrected for its size, with r²SCAN's changes of energy in a larger supercell of 280 atoms", "program": "Our DFT code, after the semilocal runs in VASP 6.6.1, with our own scripts for the search, the relaxations and the size correction", "known_error": "As it's run here, 20 levels of single acceptors were 0.53 eV from measured ones on average, or 122% of their mean depth, and mostly too deep. We count that as a miss. It gave no value for 4 more, which may be the harder ones. The tests of the method as it's run here weren't blind: the calculation, and our rules for which values count, were refined after results on those cases had been seen, though nothing was fitted to them."}, "values": {"host_band_gap_eV": 5.56, "stable_charges": [2, 1, 0, -1], "transition_levels": [{"charges": "+2/+1", "above_valence_band_eV": 0.26, "below_conduction_band_eV": 5.3}, {"charges": "+1/0", "above_valence_band_eV": 2.28, "below_conduction_band_eV": 3.27}, {"charges": "0/-1", "above_valence_band_eV": 2.91, "below_conduction_band_eV": 2.64}], "capture_of_a_carrier": {"charge_before": -1, "captures": "hole", "zero_phonon_line_eV": 2.91, "relaxation_energy_eV": 0.35, "mean_phonon_energy_meV": 66, "huang_rhys_factor": 5.4, "classical_barrier_to_nonradiative_capture_eV": 4.65, "emission_peak_if_radiative_eV": 2.56, "emission_width_at_300_K_eV": 0.39}}}}, "agreement": "The functionals r²SCAN, HSE06 and DD-RSH-CAM agree that this defect can turn positive (a donor level) or negative (an acceptor level), and that it is stable at a charge of +2, +1, 0 and −1. A level counts here however deep it is, and needn't dope the crystal. Of the levels that can be compared, (+2/+1) differs most: r²SCAN, HSE06 and DD-RSH-CAM put it 4%, 1% and 5% of the way up their gaps, and differ by 4% of the gap. These results aren't independent: the hybrids start from r²SCAN's structures and spins, or from each other's, and try no other charge, and r²SCAN takes HSE06's band edges.", "formation_energy_from_the_elements_in_mid_gap": {"about": "The guest comes from its element at 0 K, and any atom that it replaces returns to its own, so no compound limits their chemical potentials. The Fermi level is in the middle of HSE06's gap, and each method has its own lowest charge there. The elements have r²SCAN's structures and magnetic orders in each method, but for weak moments and moves worth under 0.05 eV, and any change that r²SCAN found in a larger supercell is added in each. Unless it's noted otherwise, the r²SCAN and rev-vdW-DF2 values are VASP's, shifted by our DFT code's difference from it on single points in r²SCAN. The HSE06 value comes from the same code and supercells as its levels, with no dispersion forces. The rev-vdW-DF2 value comes from single points in VASP on r²SCAN's structures and spins, at each charge within 0.5 eV of the lowest in r²SCAN. HSE06's and rev-vdW-DF2's formation energies haven't been checked against measurements. HSE06's value rests on elemental La, and a hybrid is poorly suited to a metal with partly filled d bands.", "r²SCAN": {"program": "VASP, shifted towards our DFT code", "charge": 0, "energy_eV": 20.7}, "HSE06": {"program": "our DFT code", "charge": 0, "energy_eV": 20.72, "by_charge_with_fermi_level_at_valence_band_top_eV": {"+2": 18.55, "+1": 18.58, "0": 20.72, "−1": 23.48}}, "rev-vdW-DF2": {"program": "VASP, shifted towards our DFT code", "charge": 0, "energy_eV": 20.26}, "agreement": {"on_the_sign": "they agree", "spread_eV": 0.46, "spread_as_percent_of_the_mean_size": 2}}, "explaining_quantities": {"about": "These are for the first supercell, and the charges that came out stable, except those whose energy is only an estimate. Each functional relaxes from the last one's structure, and stops once it's predicted to gain under 8 meV more (16 in r²SCAN, after its first step), so distances may be a few hundredths of an Å off its own minimum, or still the last one's. One k-point can split bonds that should be equal, by as much as 6% for a soft centre in a narrow gap, and so a splitting of that size doesn't show a real distortion. A guest's move off its site may be false too. Orbitals are Kohn–Sham ones at the supercell's one k-point, which misses the band edges, and count from that functional's own valence-band top with no correction for the cell's charge, so they aren't transition levels. The nearest atoms needn't all be bonded.", "host_band_edges_on_r²SCAN's_structure_with_the_mean_potentials_aligned": {"r²SCAN": {"valence_band_top_eV": 0.0, "conduction_band_bottom_eV": 4.33}, "HSE06": {"valence_band_top_eV": -0.6, "conduction_band_bottom_eV": 4.7}}, "host_static_permittivity_in_r²SCAN_principal_values": [5.8, 5.8, 5.8], "r²SCAN": {"moments_and_shares": "within VASP's atomic spheres", "nearest_atoms_of_the_replaced_atom_Å": {"C": [1.54, 1.54, 1.54, 1.54]}, "by_charge": {"+2": {"nearest_atoms_Å": {"C": [1.92, 2.01, 2.02, 2.15, 2.36]}, "guest_off_its_site_Å": 0.3, "largest_move_of_a_host_atom_Å": 0.66, "the_cell's_moment_μB": 1, "moment_on_the_guest_μB": 0.2, "highest_filled_orbital": {"eV": 0.12, "percent_on_the_guest": 30}, "lowest_empty_orbital": {"eV": 0.98, "percent_on_the_guest": 34}}, "+1": {"nearest_atoms_Å": {"C": [1.88, 2.03, 2.04, 2.04]}, "guest_off_its_site_Å": 0.34, "largest_move_of_a_host_atom_Å": 0.68, "the_cell's_moment_μB": 0, "highest_filled_orbital": {"eV": 0.44, "percent_on_the_guest": 32}, "lowest_empty_orbital": {"eV": 2.46, "percent_on_the_guest": 32}}, "0": {"nearest_atoms_Å": {"C": [1.93, 2.04, 2.06, 2.06]}, "guest_off_its_site_Å": 0.23, "largest_move_of_a_host_atom_Å": 0.62, "the_cell's_moment_μB": 1, "moment_on_the_guest_μB": 0.19, "highest_filled_orbital": {"eV": 2.03, "percent_on_the_guest": 32}, "lowest_empty_orbital": {"eV": 2.7, "percent_on_the_guest": 31}}, "-1": {"nearest_atoms_Å": {"C": [2.02, 2.02, 2.04, 2.04]}, "guest_off_its_site_Å": 0.05, "largest_move_of_a_host_atom_Å": 0.51, "the_cell's_moment_μB": 0, "highest_filled_orbital": {"eV": 2.17, "percent_on_the_guest": 31}, "lowest_empty_orbital": {"eV": 4.95, "percent_on_the_guest": 8}}}}, "HSE06": {"moments_and_shares": "Hirshfeld's and Voronoi's, in our DFT code", "nearest_atoms_of_the_replaced_atom_Å": {"C": [1.54, 1.54, 1.54, 1.54]}, "by_charge": {"+2": {"nearest_atoms_Å": {"C": [1.9, 2.01, 2.02, 2.15, 2.35]}, "guest_off_its_site_Å": 0.31, "largest_move_of_a_host_atom_Å": 0.65, "the_cell's_moment_μB": 1, "moment_on_the_guest_μB": 0.17, "highest_filled_orbital": {"eV": 0.17, "percent_on_the_guest": 15}, "lowest_empty_orbital": {"eV": 1.68, "percent_on_the_guest": 16}}, "+1": {"nearest_atoms_Å": {"C": [1.88, 2.03, 2.03, 2.03]}, "guest_off_its_site_Å": 0.34, "largest_move_of_a_host_atom_Å": 0.68, "the_cell's_moment_μB": 0, "highest_filled_orbital": {"eV": 0.5, "percent_on_the_guest": 15}, "lowest_empty_orbital": {"eV": 3.26, "percent_on_the_guest": 16}}, "0": {"nearest_atoms_Å": {"C": [1.95, 2.04, 2.06, 2.06]}, "guest_off_its_site_Å": 0.22, "largest_move_of_a_host_atom_Å": 0.63, "the_cell's_moment_μB": 1, "moment_on_the_guest_μB": 0.17, "highest_filled_orbital": {"eV": 2.17, "percent_on_the_guest": 16}, "lowest_empty_orbital": {"eV": 3.42, "percent_on_the_guest": 15}}, "-1": {"nearest_atoms_Å": {"C": [2.03, 2.03, 2.05, 2.05]}, "guest_off_its_site_Å": 0.05, "largest_move_of_a_host_atom_Å": 0.52, "the_cell's_moment_μB": 0, "highest_filled_orbital": {"eV": 2.29, "percent_on_the_guest": 14}, "lowest_empty_orbital": {"eV": 5.93, "percent_on_the_guest": 3}}}}, "DD-RSH-CAM": {"moments_and_shares": "Hirshfeld's and Voronoi's, in our DFT code", "nearest_atoms_of_the_replaced_atom_Å": {"C": [1.54, 1.54, 1.54, 1.54]}, "by_charge": {"+2": {"nearest_atoms_Å": {"C": [1.92, 2.01, 2.03, 2.14, 2.35]}, "guest_off_its_site_Å": 0.31, "largest_move_of_a_host_atom_Å": 0.66, "the_cell's_moment_μB": 1, "moment_on_the_guest_μB": 0.17, "highest_filled_orbital": {"eV": 0.22, "percent_on_the_guest": 15}, "lowest_empty_orbital": {"eV": 2.1, "percent_on_the_guest": 15}}, "+1": {"nearest_atoms_Å": {"C": [1.89, 2.03, 2.04, 2.03]}, "guest_off_its_site_Å": 0.33, "largest_move_of_a_host_atom_Å": 0.68, "the_cell's_moment_μB": 0, "highest_filled_orbital": {"eV": 0.51, "percent_on_the_guest": 14}, "lowest_empty_orbital": {"eV": 3.59, "percent_on_the_guest": 16}}, "0": {"nearest_atoms_Å": {"C": [1.95, 2.05, 2.06, 2.06]}, "guest_off_its_site_Å": 0.22, "largest_move_of_a_host_atom_Å": 0.63, "the_cell's_moment_μB": 1, "moment_on_the_guest_μB": 0.16, "highest_filled_orbital": {"eV": 2.11, "percent_on_the_guest": 15}, "lowest_empty_orbital": {"eV": 3.77, "percent_on_the_guest": 14}}, "-1": {"nearest_atoms_Å": {"C": [2.03, 2.03, 2.05, 2.05]}, "guest_off_its_site_Å": 0.05, "largest_move_of_a_host_atom_Å": 0.52, "the_cell's_moment_μB": 0, "highest_filled_orbital": {"eV": 2.26, "percent_on_the_guest": 13}, "lowest_empty_orbital": {"eV": 6.2, "percent_on_the_guest": 3}}}}}, "structure": {"host": {"relaxed_in": "r²SCAN", "relaxed_by": "our DFT code", "origin_choice": 2, "cell": {"a": 3.56}, "sites": [["C", "8a", 0.125, 0.125, 0.125]], "starting_structure": "a measured one from the Crystallography Open Database"}, "defect_in_r²SCAN": {"supercell_vectors_Å": [[7.119, -7.119, 0.0], [7.119, 0.0, 7.119], [0.0, -7.119, 7.119]], "the_16_nearest_atoms_from_the_guest_by_charge_Å": {"+2": [["C", -1.02, 1.22, 1.07], ["C", -0.81, -1.27, -1.34], ["C", 1.36, -1.24, 0.84], ["C", 1.37, 1.0, -1.32], ["C", -1.64, -0.02, 1.69], ["C", -1.65, 1.81, -0.13], ["C", 0.18, 1.8, 1.69], ["C", -1.58, -1.93, -0.22], ["C", 0.25, -1.92, 1.62], ["C", -1.57, -0.12, -2.0], ["C", 2.04, -0.12, 1.6], ["C", 0.24, 1.72, -1.99], ["C", 2.04, 1.72, -0.19], ["C", -2.45, -0.95, 0.7], ["C", -0.66, -0.95, 2.5], ["C", -2.45, 0.8, -1.05]], "+1": [["C", -1.08, 1.1, 1.09], ["C", -0.79, -1.32, -1.33], ["C", 1.33, -1.32, 0.8], ["C", 1.33, 0.81, -1.32], ["C", -1.69, -0.12, 1.7], ["C", -1.69, 1.7, -0.12], ["C", 0.13, 1.7, 1.7], ["C", -1.59, -2.0, -0.23], ["C", -1.59, -0.22, -2.01], ["C", 0.24, -2.0, 1.59], ["C", 0.24, 1.6, -2.01], ["C", 2.02, -0.23, 1.59], ["C", 2.02, 1.6, -0.23], ["C", -2.47, -1.05, 0.7], ["C", -2.47, 0.7, -1.05], ["C", -0.69, -1.05, 2.48]], "0": [["C", -1.1, 1.13, 1.13], ["C", -0.94, -1.28, -1.28], ["C", 1.31, 0.96, -1.27], ["C", 1.31, -1.27, 0.96], ["C", -1.72, 1.75, -0.06], ["C", -1.72, -0.06, 1.75], ["C", 0.09, 1.75, 1.74], ["C", -1.67, -1.95, -0.16], ["C", -1.67, -0.16, -1.95], ["C", 0.19, -1.94, 1.69], ["C", 0.19, 1.69, -1.94], ["C", 1.97, -0.16, 1.69], ["C", 1.97, 1.69, -0.16], ["C", 0.14, -1.96, -1.96], ["C", 1.99, -1.96, -0.11], ["C", 1.99, -0.11, -1.96]], "-1": [["C", -1.12, -1.19, -1.18], ["C", -1.12, 1.19, 1.19], ["C", 1.22, 1.15, -1.15], ["C", 1.22, -1.15, 1.15], ["C", -1.79, -0.05, -1.84], ["C", -1.79, -1.84, -0.05], ["C", -1.79, 1.84, 0.05], ["C", -1.79, 0.05, 1.84], ["C", 0.1, 1.83, -1.83], ["C", 0.1, -1.83, 1.83], ["C", 0.01, -1.84, -1.84], ["C", 0.01, 1.84, 1.84], ["C", 1.88, -1.83, 0.04], ["C", 1.88, 1.83, -0.04], ["C", 1.88, 0.04, -1.83], ["C", 1.89, -0.04, 1.83]]}}}, "notes": {"on all the methods": ["Charges from +3 to −1 were calculated, in a supercell of 128 atoms whose images lie 10.1 Å apart. There, at one mean-value k-point, away from Γ, VASP relaxed 47 defect structures with PBEsol, and then, with r²SCAN, the best at each charge that the defect held. A relaxation stops, often at its first step in the second functional, once it is predicted to gain under 4 meV more in the first or 8 meV in the second (16 after its first step), and that gain is counted. One that runs out of steps may have up to 50 meV left. The size correction (after Kumagai and Oba) uses a static permittivity of 5.8. Of the structures in PBEsol, 32 began from random distortions, at charges of +2, +1, 0 and −1. Where PBEsol left other forms near the best there, the lowest few were relaxed in r²SCAN too. That stage found no clearly lower state that is counted.", "At a charge of 0 and −1 the larger supercell changed the energy by far more than is usual, so the two cells may have relaxed to different structures, and the energies and levels there are less sure. The capture's numbers may then be far off, since its energy includes that change, and its relaxation is the first cell's.", "Only the nearest neighbours are listed, so longer bonds may be left out.", "Every value leaves out spin–orbit coupling, which in r²SCAN hardly changes the host's gap.", "The host was relaxed with its symmetry kept. On a coarser k-mesh that both codes took, VASP's gap with the supercell's PAW files differs from our DFT code's in HSE06 by −0.018 eV (−0.3%), and in DD-RSH-CAM by −0.009 eV (−0.2%).", "DD-RSH-CAM's share of exact exchange comes from the electronic permittivity in r²SCAN, and wasn't made self-consistent. Fitted to the screening in the random-phase approximation on r²SCAN's bands, its inverse range is 1.68 Å⁻¹.", "The search can still miss a lower structure. In 91 settled defects of a random sample, twelve further random starting structures at each charge that they held lowered the least energy at some Fermi level by over 0.1 eV in 11, in r²SCAN's first supercell. The median of those falls was 0.4 eV (17% of the gap), and the largest 1.9 eV. Counting unstable charges too, 27 of 424 states fell by over 0.1 eV. This record's values include no such further random structures.", "To scale any error here, 0.1 eV is 1.9% of this crystal's gap in HSE06. The tests and other runs of ours that the methods' notes cite mostly used earlier builds of the programs."], "on r²SCAN": ["Aligned by the mean electrostatic potential, HSE06's valence-band top lies 0.60 eV below r²SCAN's, and its conduction-band bottom 0.38 eV above r²SCAN's, whose gap is 4.33 eV with the supercell's settings. Unless it is said below, a deep level stays put while those edges move, so its depth changes by that edge's shift.", "With r²SCAN, VASP also relaxed the states that are stable or nearly so in a larger supercell, of 280 atoms whose images lie 12.8 Å apart, and corrected them likewise. That changed their energies by −0.26 eV at +2, −0.36 eV at +1, −0.61 eV at 0 and −1.02 eV at −1. The results include those changes, while the structures and the relaxation that follows a capture are the first cell's. Any other charge takes the change of the nearest one that was repeated. Counting from the valence-band top, the first cell alone gave (+2/+1) at 0.29 eV; (+1/0) at 2.51 eV; (0/−1) at 3.32 eV. A still larger cell might move (+1/0), (0/−1) and the formation energy by up to as much again, either way.", "At a charge of −1, it has 4 C at 2.03 Å, where C had 4 C at 1.54 Å. At a charge of 0, with one unpaired electron and 75% of the atoms' spin on one La and four C, it has 4 C at 1.93 to 2.06 Å, where C had 4 C at 1.54 Å. At a charge of +1, it has 4 C at 1.88 to 2.04 Å, where C had 4 C at 1.54 Å, and lies 0.3 Å off the site. At a charge of +2, with one unpaired electron and 58% of the atoms' spin on one C and one La, it has 4 C at 1.92 to 2.15 Å, where C had 4 C at 1.54 Å, and lies 0.3 Å off the site.", "At a charge of −1 the defect can capture a hole from the valence-band top, which frees 2.91 eV. The atoms then move, by 2.3 amu^½ Å in mass-weighted distance, and give 0.40 eV to phonons, so the emission peaks at 2.51 eV. By the forces that set off that motion, the phonons' mean energy is 62 meV, and so the Huang–Rhys factor is 6.5. That makes the band 0.37 eV wide at half its height in the cold, and 0.41 eV at 300 K. The two states' parabolas cross 3.9 eV up, which is the classical barrier to capture without light. Any error in HSE06's gap passes into these energies. Stiff modes rule the phonons' mean energy, so the Huang–Rhys factor is a lower bound. In our tests of an earlier version of this method in GaN, emission peaks were 0.15 to 0.9 eV too low, or 4 to 26% of its gap.", "Where La has a partly filled d or f shell, its levels are less sure, since r²SCAN misplaces such a shell. That near the valence-band top, and at so high a charge, (+2/+1) may not lie in the gap at all, given the error of the correction for the cell's size.", "The supercell's shape and volume were held, and the strain around this La reaches its images, so the formation energies may be too high or too low.", "At a charge of +3, where it isn't stable, the last carriers may be the band's own, which only so small a cell holds near the defect. The size correction reaches 4.3 eV in the first supercell, so the energy at a charge of +3 and +2 is less sure. The level (+2/+1) lies inside r²SCAN's own valence band, and would leave the gap if it moved with that edge to HSE06's. HSE06 often makes so wide a gap too narrow, by a few tenths of an eV or, in the widest, by over 2 eV, so levels may lie further from one edge or both than is given, and one just inside the true gap may be missed. The edges' error also passes into the formation energies of charged states, and of those with a shallow or localised carrier.", "The chemical potentials rest on energies at 0 K in r²SCAN, by our DFT code, of the elements, the host and any competing phases, each relaxed within its symmetry and searched for lower magnetic states in small cells. Those phases were picked from lists of known and predicted crystals by earlier calculations and learned potentials' estimates, so one may have been missed. Unmeasured cells that seem to be only the host with a little of the guest weren't counted.", "By these energies, which may misrank them, this crystal lies at least 115 meV per atom above another form of its formula. Competing phases that are at least four fifths that formula were raised by as much for that part of their atoms, or that difference would count many times over.", "Carbon's chemical potential is diamond's own, counted from graphite."], "on HSE06": ["Our DFT code then relaxed the perfect cell and six of the defect's structures in HSE06, on the same lattice. The perfect cell's atoms hardly moved. The valence-band top is the perfect cell's highest level, moved by HSE06's step from its k-point to the true top, and the gap of 5.3 eV is HSE06's by our DFT code.", "At each structure's end our DFT code searched for a lower electronic state, with the net spin free. The atoms were held in that search, so it can miss a state that is lower only once they have moved. At a charge of +3 the state that counts is that search's, with opposed moments and no net spin, and lies 0.06 eV below the state with two unpaired electrons from which the search began, which is part of its gain on relaxing.", "With r²SCAN, VASP also relaxed the states that are stable or nearly so in a larger supercell, of 280 atoms whose images lie 12.8 Å apart, and corrected them likewise. That changed their energies by −0.26 eV at +2, −0.36 eV at +1, −0.61 eV at 0 and −1.02 eV at −1. HSE06 wasn't run in that cell, and its energies at those charges are given the same changes. A still larger cell might move a level by up to as much again, either way. Any other charge takes the change of the nearest one that was repeated.", "As the Fermi level rises through the gap, the defect's charge goes from +2 to +1, then 0, then −1. (+2/+1) lies 0.03 eV above the valence-band top and 5.26 eV below the conduction-band bottom. (+1/0) lies 2.14 eV above the valence-band top and 3.16 eV below the conduction-band bottom. (0/−1) lies 2.75 eV above the valence-band top and 2.54 eV below the conduction-band bottom.", "Counting from the valence-band top, the study from r²SCAN's energies, in the same gap, has (+2/+1) at 0.19 eV; (+1/0) at 2.25 eV; (0/−1) at 2.91 eV.", "At a charge of −1, it has 4 C at 2.04 Å, where C had 4 C at 1.54 Å. At a charge of 0, with one unpaired electron and 64% of the atoms' spin on one La and four C, it has 4 C at 1.95 to 2.06 Å, where C had 4 C at 1.54 Å. At a charge of +1, it has 4 C at 1.88 to 2.03 Å, where C had 4 C at 1.54 Å, and lies 0.3 Å off the site. At a charge of +2, with one unpaired electron and 48% of the atoms' spin on one C and one La, it has 4 C at 1.90 to 2.15 Å, where C had 4 C at 1.54 Å, and lies 0.3 Å off the site.", "The defect's own relaxation in HSE06 gained 0.11 eV at +3, 0.01 eV at +2, 0.01 eV at +1, 0.01 eV at 0 and 0.01 eV at −1.", "At a charge of −1 the defect can capture a hole from the valence-band top, which frees 2.75 eV. The atoms then move, by 2.3 amu^½ Å in mass-weighted distance, and give 0.38 eV to phonons, so the emission peaks at 2.37 eV. By the forces that set off that motion, the phonons' mean energy is 62 meV, and so the Huang–Rhys factor is 6.2. That makes the band 0.36 eV wide at half its height in the cold, and 0.39 eV at 300 K. The two states' parabolas cross 3.7 eV up, which is the classical barrier to capture without light. Any error in HSE06's gap passes into these energies. Stiff modes rule the phonons' mean energy, so the Huang–Rhys factor is a lower bound. This hybrid's light, as it's calculated here, wasn't checked against measurement.", "Where La has a partly filled d or f shell, its levels are less sure, since its starting structures and spins come from semilocal functionals, and a hybrid too can misplace such a shell. That near the valence-band top, and at so high a charge, (+2/+1) may not lie in the gap at all, given the error of the correction for the cell's size.", "HSE06 often makes so wide a gap too narrow, by a few tenths of an eV or, in the widest, by over 2 eV, so levels may lie further from one edge or both than is given, and one just inside the true gap may be missed."], "on DD-RSH-CAM": ["Our DFT code then relaxed the perfect cell and six of the defect's structures in DD-RSH-CAM, on the same lattice. The perfect cell's atoms hardly moved. The valence-band top is the perfect cell's highest level, moved by DD-RSH-CAM's step from its k-point to the true top, and the gap of 5.6 eV is DD-RSH-CAM's by our DFT code. DD-RSH-CAM's share of exact exchange falls from 100% at short range to 17% at long range, which is the inverse of the crystal's electronic permittivity, and is half way between at 0.3 Å.", "At each structure's end our DFT code searched for a lower electronic state, with the net spin free. The atoms were held in that search, so it can miss a state that is lower only once they have moved. At a charge of +3 the state that counts is that search's, with opposed moments and no net spin, and lies 0.07 eV below the state with two unpaired electrons from which the search began, which is part of its gain on relaxing.", "With r²SCAN, VASP also relaxed the states that are stable or nearly so in a larger supercell, of 280 atoms whose images lie 12.8 Å apart, and corrected them likewise. That changed their energies by −0.26 eV at +2, −0.36 eV at +1, −0.61 eV at 0 and −1.02 eV at −1. DD-RSH-CAM wasn't run in that cell, and its energies at those charges are given the same changes. A still larger cell might move a level by up to as much again, either way. Any other charge takes the change of the nearest one that was repeated.", "As the Fermi level rises through the gap, the defect's charge goes from +2 to +1, then 0, then −1. (+2/+1) lies 0.26 eV above the valence-band top and 5.30 eV below the conduction-band bottom. (+1/0) lies 2.28 eV above the valence-band top and 3.27 eV below the conduction-band bottom. (0/−1) lies 2.91 eV above the valence-band top and 2.64 eV below the conduction-band bottom.", "Counting from the valence-band top, the study from r²SCAN's energies, in HSE06's gap of 5.3 eV, has (+2/+1) at 0.19 eV; (+1/0) at 2.25 eV; (0/−1) at 2.91 eV. That puts (+2/+1) 5.11 eV, (+1/0) 3.04 eV and (0/−1) 2.39 eV below HSE06's conduction-band bottom.", "At a charge of −1, it has 4 C at 2.04 Å, where C had 4 C at 1.54 Å. At a charge of 0, with one unpaired electron and 58% of the atoms' spin on one La and three C, it has 4 C at 1.95 to 2.06 Å, where C had 4 C at 1.54 Å. At a charge of +1, it has 4 C at 1.89 to 2.04 Å, where C had 4 C at 1.54 Å, and lies 0.3 Å off the site. At a charge of +2, with one unpaired electron and 57% of the atoms' spin on two C and one La, it has 4 C at 1.92 to 2.14 Å, where C had 4 C at 1.54 Å, and lies 0.3 Å off the site.", "The defect's own relaxation in DD-RSH-CAM gained 0.12 eV at +3, 0.01 eV at +2, 0.01 eV at +1, 0.01 eV at 0 and 0.02 eV at −1.", "At a charge of −1 the defect can capture a hole from the valence-band top, which frees 2.91 eV. The atoms then move, by 2.3 amu^½ Å in mass-weighted distance, and give 0.35 eV to phonons, so the emission peaks at 2.56 eV. By the forces that set off that motion, the phonons' mean energy is 66 meV, and so the Huang–Rhys factor is 5.4. That makes the band 0.36 eV wide at half its height in the cold, and 0.39 eV at 300 K. The two states' parabolas cross 4.7 eV up, which is the classical barrier to capture without light. Any error in DD-RSH-CAM's gap passes into these energies. Stiff modes rule the phonons' mean energy, so the Huang–Rhys factor is a lower bound. This hybrid's light, as it's calculated here, wasn't checked against measurement.", "Where La has a partly filled d or f shell, its levels are less sure, since its starting structures and spins come from semilocal functionals, and a hybrid too can misplace such a shell. That near the valence-band top, and at so high a charge, (+2/+1) may not lie in the gap at all, given the error of the correction for the cell's size."]}, "run_times": ["HSE06 single point, with a search for lower states, in our DFT code (128 atoms): 159 s on 8 vCPUs (AMD EPYC).", "HSE06 relaxation, with a search for lower states, in our DFT code, 2 runs (128 atoms): 114 to 914 s each on 8 vCPUs (AMD EPYC, Intel Xeon).", "HSE06 band edges of the host in our DFT code (2 atoms): 4 s on 16 vCPUs (AMD EPYC).", "HSE06 relaxation, with a search for lower states, in our DFT code, 6 runs (128 atoms): 15 to 37 s each on one H200.", "DD-RSH-CAM single point, with a search for lower states, in our DFT code (128 atoms): 202 s on 8 vCPUs (AMD EPYC).", "DD-RSH-CAM relaxation, with a search for lower states, in our DFT code, 2 runs (128 atoms): 118 to 2,043 s each on 8 vCPUs (AMD EPYC, Intel Xeon).", "DD-RSH-CAM band edges of the host in our DFT code (2 atoms): 6 s on 16 vCPUs (AMD EPYC).", "DD-RSH-CAM relaxation, with a search for lower states, in our DFT code, 6 runs (128 atoms): 19 to 49 s each on one H200.", "HSE06 single point, with a search for lower states, in our DFT code (128 atoms): 15 s on one H200.", "DD-RSH-CAM single point, with a search for lower states, in our DFT code (128 atoms): 21 s on one H200.", "HSE06 single point of a reference in our DFT code, 2 runs (4 atoms): 16 to 84 s each on 8 vCPUs (AMD EPYC).", "r²SCAN single point, with a search for lower states, in our DFT code, 5 runs (128 atoms): 28 to 102 s each on 8 vCPUs (AMD EPYC, Intel Xeon).", "r²SCAN single point of a reference in our DFT code, 2 runs (4 atoms): 4 to 6 s each on 8 vCPUs (AMD EPYC).", "G₀W₀ of the host in our DFT code (2 atoms): 8 s on 16 vCPUs (AMD EPYC).", "G₀W₀ of a doped supercell in our DFT code, 2 runs (128 atoms): 76 to 188 s each on 16 vCPUs (Intel Xeon)."]}